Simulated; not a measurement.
{"formula": "TaNi6In", "space_group": "P4/mmm", "property": "orbital make-up of the electronic states", "method": {"name": "r²SCAN, with Löwdin's projections of the states", "program": "our DFT code", "known_error": "In our tests on 61 crystals, our DFT code and VASP agreed within 0.05 eV on a centre and 1 point on a share nine times in ten, but another choice of orbitals often changes a share by 10 to 60% of itself, and typically moves a centre by 0.1 eV, or by 0.3 for an early metal's d and 0.7 for a metal's p."}, "notes": ["Our DFT code projects the states on free atoms' orbitals, made orthogonal by Löwdin's method, and our own script averages over energy, so counts and shares are approximate.", "A shell's centre is the mean energy of the middle 80% of its filled states, over all its element's atoms, and its marks are the means around their 10% and 90% points. Its count includes its share of the bonds, so a formally empty shell has one too.", "Energies are from the Fermi level, and states are counted down to −12 eV, or −17 for Ta 5d, In 5s and In 5p. A shell may have gaps between its marks, so its centre is a mean and needn't be a level. Weight in a distant band can pull a mark far out, and the centre too.", "Densities of states are of both spins, and are converged to about 5%, except beside narrow peaks and in dips. Those at the Fermi level are averaged over about 0.1 eV, so beside a steep edge they take in its tail.", "The rest of the states lies in shells that aren't named, such as most elements' outer s, or in no orbital, as between the atoms. Most metals' empty p shells aren't projected on, so their neighbours' counts and shares take in part of that weight.", "These states are calculated without spin–orbit coupling, which would split In 5p and Ta 5d."], "structure": {"cell": {"a": 3.661, "c": 7.322}, "sites": [["Ta", "1a", 0, 0, 0], ["Ni", "1c", 0.5, 0.5, 0], ["Ni", "1d", 0.5, 0.5, 0.5], ["Ni", "4i", 0, 0.5, 0.2402], ["In", "1b", 0, 0, 0.5]], "relaxed_in": "r²SCAN", "starting_structure": "a calculated one, made by putting other elements into a structure from the Materials Project or the Crystallography Open Database and relaxing it with the learned potential PET-OMat"}, "values": {"filled_shells": {"Ta 5d": {"electrons_per_atom": 4.1, "centre_eV": -3.63, "lower_mark_eV": -5.3, "upper_mark_eV": -1.5}, "Ni 3d": {"electrons_per_atom": 8.9, "centre_eV": -2.07, "lower_mark_eV": -3.8, "upper_mark_eV": -0.8}, "In 5s": {"electrons_per_atom": 1.3, "centre_eV": -6.83, "lower_mark_eV": -9.4, "upper_mark_eV": -2.3}, "In 5p": {"electrons_per_atom": 2.5, "centre_eV": -4.19, "lower_mark_eV": -7.3, "upper_mark_eV": -1.7}}, "states_at_the_fermi_level_per_eV_per_atom": 0.13, "mean_states_per_eV_per_atom_in_ranges_from_the_fermi_level": {"−1.5 to 0 eV": 1.59, "−0.3 to 0 eV": 0.3, "0 to 0.3 eV": 0.15, "0 to 1.5 eV": 0.58}, "shares_at_the_fermi_level_percent": {"Ni 3d": 58, "In 5p": 17, "Ta 5d": 9, "In 5s": 2, "the rest": 14}, "states_at_the_fermi_level_per_eV_per_atom_of_its_element": {"Ta 5d": 0.088, "Ni 3d": 0.1, "In 5s": 0.022, "In 5p": 0.18}}, "ground_state": {"method": "r²SCAN", "program": "our DFT code", "energy_above_hull_meV_per_atom": 0, "magnetic_order": "none"}, "notes_on_the_results": {"notes": ["Within 1.5 eV of the Fermi level the density of states, per eV and atom and averaged over about 0.1 eV, is highest (3.06) at −1.30 eV. Within 1.5 eV of the Fermi level it is lowest (0.13) at +0.05 eV."]}, "run_times": {"this_property": ["Our DFT code, r²SCAN single point with density of states (8 atoms, 500 k-points, 2,916-point k-mesh for the density of states): 50 s on 4 vCPUs (AMD EPYC)."]}}